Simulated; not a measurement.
{"formula": "Ag2Al2Te3S", "space_group": "C2", "property": "effective masses", "method": {"name": "r²SCAN+rVV10 without spin–orbit coupling or phonons, as the bare bands' conductivity masses, averaged over each edge's carriers at 300 K", "program": "The DFT code and BoltzTraP2 26.3.1", "known_error": "In our tests against HSE06 with spin–orbit coupling, r²SCAN's mean masses were 8% off for the electrons of 12 semiconductors and 13% off for the holes of nine, which were mostly too light."}, "notes": ["A carrier's mass is the harmonic mean over directions.", "The distance to the next band is the least at one k-point, among the states within 0.1 eV of the edge.", "Spin–orbit coupling on its heavy atoms can change the masses markedly.", "The remaining notes are on the crystal's structure and ground state.", "r²SCAN+rVV10 puts Cu's and Ag's filled d levels too high, so such a compound's gap is typically 0.6 to 1.1 eV too narrow, and can close."], "structure": {"cell": {"a": 12.931, "b": 6.255, "c": 6.118, "beta": 116.77}, "sites": [["Ag", "4c", 0.112, 0, 0.8308], ["Al", "4c", 0.1183, 0.4649, 0.385], ["Te", "2a", 0, 0.7033, 0], ["Te", "4c", 0.2475, 0.2208, 0.2634], ["S", "2b", 0, 0.2753, 0.5]], "relaxed_in": "r²SCAN+rVV10", "starting_structure": "a calculated one, made by putting other elements into a structure from the Materials Project or the Crystallography Open Database and relaxing it with the learned potential PET-OMat"}, "values": {"electron_mass_mₑ": 0.2, "electron_masses_by_direction_mₑ": {"at 2° from a": 0.18, "along b": 0.2, "at 2° from the normal to the ab plane": 0.2}, "electron_density_of_states_mass_mₑ": 0.19, "effective_density_of_conduction_states_at_300_K_per_cm3": 2e+18, "conduction_bottom_at": "Γ", "distance_to_the_next_conduction_band_eV": 0.7, "hole_mass_mₑ": 0.53, "hole_masses_by_direction_mₑ": {"at 24° from the normal to the ab plane": 0.26, "along b": 0.73, "at 24° from a": 2.4}, "hole_density_of_states_mass_mₑ": 0.71, "effective_density_of_valence_states_at_300_K_per_cm3": 1.5e+19, "valence_top_at": "Γ", "distance_to_the_next_valence_band_eV": 0.18}, "ground_state": {"method": "r²SCAN+rVV10", "program": "dft", "energy_above_hull_meV_per_atom": 37, "magnetic_order": "none"}, "run_times": {"this_property": ["r²SCAN+rVV10 single point with band energies (8 atoms, 48 k-points, bands at 72 k-points): 26 s on 4 vCPUs (AMD EPYC).", "r²SCAN+rVV10 single point with band energies, 4 runs (8 atoms, 48 k-points): from 20 s (bands at 292 k-points) to 38 s (bands at 320 k-points) on 16 vCPUs (AMD EPYC), summing to 1.8 min.", "BoltzTraP2, band interpolation and Boltzmann transport (8 atoms, 4 bands, 603 irreducible k-points): 8 s on 4 vCPUs (AMD EPYC).", "Together these used 31 vCPU-minutes."]}}